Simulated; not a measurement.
{"formula": "MgO", "space_group": "P6_3mc", "property": "refractive index and optical absorption", "method": {"name": "r²SCAN by independent particles, moved to HSE06's gap, without excitons, local fields, phonons or spin–orbit coupling", "program": "dft", "known_error": "In our tests on 54 crystals with direct gaps over 1.2 eV, it missed the refractive index measured below the gap by 3% on average, while Abbe numbers were about a quarter too high, and absorption near the edge was often only half the measured."}, "notes": ["The onsets rest on HSE06's gap, which is too narrow in such oxides, and leave out excitons, which lower a real edge and so take back some of that error: little of it in MgO, and more than all of it in cubic Li₂O.", "The remaining notes are on the crystal's structure and ground state.", "The gap in r²SCAN is typically 20 to 30% too narrow, by our tests."], "values": {"refractive_index_at_long_wavelengths": 1.64, "electronic_permittivity": 2.68, "refractive_index_at_589_nm": 1.66, "birefringence_at_long_wavelengths": 0.006, "birefringence_at_589_nm": 0.007, "abbe_number": 43, "onset_of_direct_absorption_at_1_per_μm_eV": 5.28, "onset_above_band_gap_eV": 0.04, "onset_of_direct_absorption_at_10_per_μm_eV": 5.74, "direct_absorption_at_589_nm_per_μm": 0, "efficiency_of_an_ideal_solar_cell_0.5_μm_thick_by_direct_absorption_percent": 0.0}, "measured": ["Measured on MgO (phase not stated): electronic permittivity 2.95 (optical frequencies).", "Measured on MgO (NaCl type, Fm-3m): electronic permittivity 3.", "Measured on MgO (phase not stated): electronic permittivity 2.95 (square of refractive index, labelled sodium D line).", "Measured on MgO (Fm-3m): refractive index 1.732 (powder, at 589 nm, grain immersion).", "Measured on MgO (fcc, Fm-3m): refractive index 1.736 (at 589 nm).", "Measured on MgO (periclase, Fm-3m): refractive index 1.74 (visible light)."], "structure": {"cell": {"a": 3.247, "c": 10.397}, "sites": [["Mg", "2a", 0, 0, 0], ["Mg", "2b", "1/3", "2/3", 0.2486], ["O", "2a", 0, 0, 0.3087], ["O", "2b", "1/3", "2/3", 0.0591]], "relaxed_in": "r²SCAN", "starting_structure": "a calculated one from the Alexandria database"}, "ground_state": {"method": "r²SCAN", "program": "dft", "energy_above_hull_meV_per_atom": 135, "magnetic_order": "none"}, "notes_on_the_results": {"notes": ["Every transition is moved up by 0.94 eV, which makes the least direct gap 5.24 eV, as in HSE06. That is also its band gap.", "The transition across r²SCAN's least direct gap, at Γ, is allowed: its Kane energy 2|p|²/m is 3.00 eV, as a mean over polarisations (0.00 across c and 9.0 along c). Another strong transition lies only 0.12 eV higher, and isn't counted.", "Some polarisation reaches 1 per μm at 5.24 eV, and at 5.36 eV all of them do, a spread of 0.12 eV. By axis, it is first reached at 5.36 eV across c and 5.24 eV along c.", "Up to 12 eV, the mean ε₂, smoothed by 0.1 eV, has a peak of 3.5 at 9.7 eV.", "The remaining notes are on the crystal's structure and ground state.", "The crystal lies 135 meV per atom above another structure of this formula, a measured one (COD 9006768) in space group Fm-3m."]}, "run_times": {"this_property": ["HSE06 single point with band energies (8 atoms, 72 k-points, bands at 1 k-point): 8 s on 16 vCPUs (Intel Xeon).", "r²SCAN single point with independent-particle optics (8 atoms, 243 k-points, 55 bands, k·p interpolation between the k-points): 37 s on 4 vCPUs (Intel Xeon).", "r²SCAN single point with independent-particle optics (8 atoms, 243 k-points, 1 k-point for the optics, 14 empty bands): 12 s on 4 vCPUs (Intel Xeon).", "Together these used 5.4 vCPU-minutes."]}}